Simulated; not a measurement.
{"formula": "Cu3InS4", "space_group": "I-42m", "property": "band gap", "method": {"name": "HSE06, without phonons or spin–orbit coupling", "program": "dft", "known_error": "In our tests HSE06 closed several narrow gaps, of up to 0.3 eV, and an optical one of 0.75 eV. A zero can also be false where the real crystal has a lower symmetry."}, "notes": ["The calculation keeps the crystal's symmetry, so it could miss a gap that needs orbitals or charges to order, or atoms to pair."], "caution": "The crystal's structure or ground state is in some doubt; see the notes after the results.", "structure": {"cell": {"a": 5.351, "c": 10.693}, "sites": [["Cu", "2a", 0, 0, 0], ["Cu", "4d", 0, 0.5, 0.25], ["In", "2b", 0, 0, 0.5], ["S", "8i", 0.2322, 0.2322, 0.1333]], "relaxed_in": "r²SCAN", "starting_structure": "a guess, made by putting other elements into another crystal's structure, and relaxing or resizing it with learned potentials"}, "values": {"band_gap_eV": 0.0, "band_gap_with_spin_orbit_eV": null}, "ground_state": {"method": "r²SCAN", "program": "dft", "energy_above_hull_meV_per_atom": 3, "band_gap_eV": 0.0, "magnetic_order": "none"}, "notes_on_the_results": {"notes": ["HSE06 with spin–orbit coupling wasn't run, since so plain a metal would have no gap with it either.", "The remaining notes are on the crystal's structure and ground state.", "Learned potentials relaxed some other structures of this formula and put them higher, and DFT didn't calculate them, so one may still be lower."]}, "run_times": {"this_property": ["HSE06 single point with band energies (8 atoms, 5×5×5 k-mesh, bands at 8 k-points): 2.2 min on 16 vCPUs (AMD EPYC).", "HSE06 single point (8 atoms, 5×5×5 k-mesh): 31 s on 16 vCPUs (AMD EPYC).", "Together these used 43 vCPU-minutes."]}}